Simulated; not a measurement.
{"formula": "CuIn2Se4", "space_group": "I-4", "property": "optical response and colour of a metal", "method": {"name": "r²SCAN+rVV10", "program": "dft", "known_error": "In our tests on 21 metals, its reflectance near 633 nm missed the measured one by 4 percentage points in the median, but by 19 to 28 in copper, TiN and AuAl₂, and in an earlier test by 38 in VN."}, "notes": ["The spectrum is that of independent particles, without local fields or spin–orbit coupling. The free electrons' damping isn't calculated, but taken as 0.1 eV. The transitions between bands are smeared by 0.1 eV, and their lifetimes, which would smooth peaks and dips, are left out.", "A reflectance is a flat surface's at normal incidence, and the colour is that of its mirror reflection in daylight. They and ε are means over polarisations. The film is free-standing and has that mean ε, and the sunlight is AM1.5G. The sphere is far smaller than the wavelength, and a value for a range is a mean over photon energy.", "The lowest plasmon is taken as the first energy at which ε₁ rises through zero with an ε₂ under 2, or under 5 if that zero is sharp. The strongest peak of energy loss can lie far higher."], "values": {"unscreened_plasma_energy_of_free_electrons_eV": 2.59, "polarisation_of_plasmon_and_onset": "none, as they are those of the mean ε", "lowest_plasmon_eV": 1.24, "interband_onset_eV": null, "width_of_clear_window_above_plasmon_eV": 0.0, "reflectance_percent": {"450 nm": 29, "550 nm": 20, "633 nm": 16, "650 nm": 16}, "permittivity_at_633_nm": {"ε1": 5.4, "ε2": 0.93}, "interband_ε2": {"0.5 eV": 15, "0.75 eV": 8.6, "1 eV": 2.8, "1.25 eV": 1.2, "1.5 eV": 0.76, "2 eV": 0.84, "3 eV": 5.2, "5 eV": 8.9}, "colour_CIELAB": {"L*": 53, "a*": -3, "b*": -14, "C*": 14}, "sunlight_absorbed_by_an_opaque_piece_percent": 71, "daylight_through_a_10_nm_film_percent": 82, "width_of_hyperbolic_range_eV": 0.0, "absorption_of_a_small_sphere_in_water_um2_per_um3": {"400 to 700 nm": 5.2, "700 to 1350 nm": 14}, "mean_interband_ε2_from_800_to_2500_nm": 5.1}, "structure": {"cell": {"a": 5.619, "c": 11.417}, "sites": [["Cu", "2a", 0, 0, 0], ["In", "2b", 0, 0, 0.5], ["In", "2c", 0, 0.5, 0.25], ["Se", "8g", 0.2053, 0.2616, 0.8697]], "relaxed_in": "r²SCAN+rVV10", "starting_structure": "a calculated one from the Materials Project"}, "ground_state": {"method": "r²SCAN+rVV10", "program": "dft", "energy_above_hull_meV_per_atom": 52, "magnetic_order": "none"}, "notes_on_the_results": {"notes": ["The free electrons' plasma energy is 2.59 eV (2.6 across c and 2.5 along c). With the transitions between bands, the lowest plasmon lies at 1.24 eV, where the mean ε₁ rises through zero and ε₂, with the free electrons' part, is 1.5. By axis, the lowest plasmons are: 1.25 eV across c and 1.24 eV along c.", "Up to 8 eV, the mean ε₂ of the transitions between bands has a local peak of 9.4 at 4.9 eV. It is already over 1 at 0.3 eV, the lowest energy that is looked at, so no onset is given. But it falls under 1 higher up. Counting only energies below 5 eV, it stays there longest from 1.33 eV, and that stretch ends at 2.41 eV. It is over 1 at the plasmon, so no clear window, in which it would stay under 1, opens there.", "Between 0.5 and 5 eV, a small sphere of it in water absorbs with its most prominent peak at 1.08 eV, where its cross-section for each volume is 51 μm² per μm³ and ε is −3.5 + 1.7i for the polarisation that absorbs most. The sphere's plasmon needs ε₁ near −3.5 and a small ε₂.", "From 5.97 eV to 6.46 eV, ε₁ is negative for one polarisation and positive for another. But to count as hyperbolic it has to be larger in size than ε₂ in both, and no such range is 0.05 eV wide. Within that stretch it comes nearest at 6.16 eV, where ε is −0.70 + 7.5i across c and 1.8 + 7.8i along c."]}, "run_times": {"this_property": ["r²SCAN+rVV10 single point with independent-particle optics (7 atoms, 432 k-points, 106 bands, k·p interpolation between the k-points): 60 s on 4 vCPUs (AMD EPYC 9R45)."]}}